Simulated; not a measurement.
{"formula": "Eu2MnSi2O7", "space_group": "P-42_1m", "property": "Mössbauer parameters", "of": {"nucleus": "151Eu"}, "method": {"name": "r²SCAN", "program": "dft", "known_error": "In our tests its isomer shifts missed 26 measured ones by 1.3 mm/s on average, of a range of 14."}, "notes": ["The parameters are for atoms at rest. Velocities are for the γ ray of 21.54 keV. They are calculated without the U, on the structure and in the magnetic order that r²SCAN+U gave. The coupling is eQVzz, for the ground level's tabulated quadrupole moment Q of +903 mb (Stone, IAEA, INDC(NDS)-0833, 2021).", "The isomer shift is against EuF₃, from the density at the nucleus by a straight line that is fitted to the measured shifts of 26 sites. It spreads the shifts of Eu(II) about half as widely again as they are measured. For Eu(III) it has held only in oxides and a fluoride. Beside Cl and Br, r²SCAN left that ion partly divalent, and its shift 4 mm/s too low. We haven't compared this nucleus's calculated couplings with measured ones.", "Spin–orbit coupling is left out, which can move the gradients at and beside Eu. In our tests it moved some heavy elements' by next to nothing, and Bi's in Bi₂Se₃ by over half.", "The gradients are those of the magnetic state, whose order, uneven filling of the orbitals or slight distortion can give a site a gradient or an asymmetry that the structure's symmetry forbids.", "The line was fitted to shifts from −13.6 to +0.8 mm/s, so one outside that range may be further off.", "The remaining notes are on the crystal's structure and ground state.", "r²SCAN can make the volume of a compound of divalent Eu 5% too small.", "r²SCAN puts europium's filled 4f states too high, so the real gap may be much wider than r²SCAN's.", "r²SCAN+U can choose the wrong magnetic order, or give one to a crystal that really has none."], "caution": "The crystal's structure or ground state is in some doubt; see the notes after the results.", "structure": {"cell": {"a": 8.128, "c": 5.141}, "sites": [["Eu", "4e", 0.1656, 0.6656, 0.4934], ["Mn", "2a", 0, 0, 0], ["Si", "4e", 0.3628, 0.8628, 0.0611], ["O", "2c", 0, 0.5, 0.8363], ["O", "4e", 0.3589, 0.8589, 0.7495], ["O", "8f", 0.0784, 0.1958, 0.79]], "relaxed_in": "r²SCAN+U (U = 1.7 eV on Mn)", "starting_structure": "a measured one from the Crystallography Open Database"}, "values": {"sites": {"Eu": {"isomer_shift_mm_per_s": -14.3, "quadrupole_coupling_mm_per_s": -16.15, "Vzz_1e21_V_per_m2": -12.9, "asymmetry": 0.34, "Vzz_axis": "at 35° to its shortest bond (to O)"}}}, "ground_state": {"method": "r²SCAN+U", "program": "dft", "energy_above_hull_meV_per_atom": 0, "magnetic_order": "ferrimagnetic"}, "notes_on_the_results": {"notes": ["No hyperfine field is given, since in our tests at Eu and Gd its contact part was 3 to 8 times the whole measured field.", "The remaining notes are on the crystal's structure and ground state.", "The lowest calculated mixture of competing phases rests on the fitted energy of Mn, with which that metal's compounds are usually off by 0.1 eV for each of its atoms, and seldom by over 0.3. Alloys and other metal-rich compounds of Mn are left out in r²SCAN+U, and one of them might lower the mixture.", "Going by its formulas, the lowest mixture of competing phases holds more trivalent Eu than the crystal does. r²SCAN binds that ion too weakly, and so puts the crystal too low against that mixture.", "The electrons with a U may settle in several states, and this is the lowest that a search found in this cell."]}, "run_times": {"this_property": ["r²SCAN single point (24 atoms, 24 k-points, spin-polarised): 72 s on 4 vCPUs (AMD EPYC).", "r²SCAN single point (24 atoms, 128 k-points, spin-polarised): 59 s on 16 vCPUs (AMD EPYC).", "r²SCAN single point with electric field gradients (24 atoms, 128 k-points, spin-polarised): 64 s on 16 vCPUs (AMD EPYC).", "Together these used 38 vCPU-minutes."]}}